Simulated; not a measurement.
{"formula": "CoFeV4O12", "space_group": "P1", "property": "relaxed structure and formation energy", "method": {"name": "r²SCAN+U (U = 2.3 eV on Co, 2.5 eV on Fe and 1 eV on V)", "program": "dft", "known_error": "On oxides and halides with a U in our tests, it missed measured formation enthalpies by 0.03 eV per atom and volumes by 1% on average. Its competing phases and elements may have used any of our builds. Put on one zero, their energies agreed within 0.13 meV per atom in nine of ten, but about one magnetic run in fifty ended in another state."}, "notes": ["A learned potential took the relaxation's first steps, and DFT finished it. No distortion of lower symmetry was looked for, except any that an order of spins or orbitals brings, so the crystal may be unstable against one.", "The hull is built from a list of measured and predicted phases of these elements, in the same method. Most of those were relaxed by a learned potential and then loosely by DFT, which in a few left the potential's cell as it was.", "The energies of the metals with a U, and of O₂, F₂ and Cl₂, each have a shift that is fitted to measured formation enthalpies.", "A label such as V1 counts that element's sites, in the structure's order.", "The formation energy is relative to Co's fitted energy, Fe's fitted energy, V's fitted energy and O₂'s fitted energy.", "Our list of phases has no other structure of this formula, so none was compared.", "In our tests on oxides, the gap in r²SCAN with a U missed measured ones by 0.5 eV on average, and was about as often too wide as too narrow.", "r²SCAN+U can choose the wrong magnetic order, or give one to a crystal that really has none.", "With a U, an order of the d orbitals can distort a crystal far more than it really does."], "caution": "Some of these results are doubtful; see the notes after them.", "values": {"formation_energy_eV_per_atom": -2.158, "energy_above_hull_meV_per_atom": 12, "band_gap_eV": 1.25, "gap_is_direct": false, "least_direct_gap_eV": 1.32, "density_g_per_cm3": 3.49, "volume_Å3_per_atom": 13.5, "magnetic_order": "ferromagnetic", "kind_of_order_is_decided_in_this_method": false, "net_moment_μB_per_formula_unit": 7.0, "dimensions_of_bonding": 3, "is_polar": true, "nearest_neighbours_Å": {"V–O": 1.64, "Co–O": 2.03, "Fe–O": 2.04}, "neighbours": {"Co": "6 O at 2.03 to 2.15 Å [CoO₆ octahedron, angles 80 to 98°]", "Fe": "6 O at 2.04 to 2.18 Å [FeO₆ octahedron, angles 79 to 99°]", "V1, V2, V3 and V4": "4 O at 1.64 to 1.77 Å [VO₄ tetrahedron]", "O1 and O12": "1 V at 1.65 Å and 1 Co at 2.03 to 2.04 Å (V–O–Co 148°)", "O2, O5, O8 and O11": "1 V at 1.68 to 1.69 Å, 1 Co at 2.10 to 2.15 Å and 1 Fe at 2.11 to 2.18 Å", "O3, O4, O9 and O10": "2 V at 1.76 to 1.77 Å (140 to 141° apart)", "O6 and O7": "1 V at 1.64 to 1.65 Å and 1 Fe at 2.04 to 2.05 Å (V–O–Fe 150°)"}, "shortest_distances_of_other_pairs_Å": {"Co–Fe": 3.28, "V–V": 3.31, "Fe–V": 3.33, "Co–V": 3.35}, "lowest_mixture_of_other_formulas": [{"formula": "Fe2V4O13", "space_group": "P2_1/c", "share_of_atoms": 0.528, "formation_energy_eV_per_atom": -2.169, "structure_is_from": "the Materials Project"}, {"formula": "Co2V2O7", "space_group": "P2_1/c", "share_of_atoms": 0.306, "formation_energy_eV_per_atom": -2.01, "structure_is_from": "the Materials Project"}, {"formula": "VO2", "space_group": "P2_1/c", "share_of_atoms": 0.167, "formation_energy_eV_per_atom": -2.465, "structure_is_from": "our own calculations"}], "energy_above_that_mixture_meV_per_atom": 12}, "structure": {"cell": {"a": 5.796, "b": 6.7, "c": 6.727, "alpha": 84.06, "beta": 74.82, "gamma": 74.68}, "sites": [["Co", "1a", 0, 0, 0], ["Fe", "1a", 0.5003, 0.83, 0.1713], ["V", "1a", 0.0098, 0.5256, 0.8788], ["V", "1a", 0.4928, 0.3009, 0.2959], ["V", "1a", 0.5076, 0.708, 0.6994], ["V", "1a", 0.992, 0.1189, 0.4756], ["O", "1a", 0.0297, 0.2962, 0.9973], ["O", "1a", 0.1027, 0.951, 0.2836], ["O", "1a", 0.1973, 0.2813, 0.4395], ["O", "1a", 0.3052, 0.5446, 0.7326], ["O", "1a", 0.3907, 0.8798, 0.8894], ["O", "1a", 0.4723, 0.5317, 0.1805], ["O", "1a", 0.5294, 0.8239, 0.4699], ["O", "1a", 0.6106, 0.1106, 0.1239], ["O", "1a", 0.6951, 0.266, 0.459], ["O", "1a", 0.8032, 0.5608, 0.7187], ["O", "1a", 0.8967, 0.7175, 0.0474], ["O", "1a", 0.9759, 0.9993, 0.7034]], "relaxed_in": "r²SCAN+U (U = 2.3 eV on Co, 2.5 eV on Fe and 1 eV on V)", "before_relaxation": {"source": "a calculated one from the Materials Project", "space_group": "C2", "cell": {"a": 10.207, "b": 9.13, "c": 5.917, "beta": 110.93}, "sites": [["Co", "2a", 0, 0, 0], ["Fe", "2b", 0, 0.8263, 0.5], ["V", "4c", 0.2021, 0.3227, 0.9906], ["V", "4c", 0.2038, 0.5023, 0.4943], ["O", "4c", 0.1158, 0.9894, 0.3825], ["O", "4c", 0.1183, 0.835, 0.8973], ["O", "4c", 0.1378, 0.4046, 0.6941], ["O", "4c", 0.1417, 0.4212, 0.1982], ["O", "4c", 0.1456, 0.1487, 0.9725], ["O", "4c", 0.1488, 0.6767, 0.474]]}}, "notes_on_the_results": {"notes": ["The crystal's structure is within 0.1 Å of space group C2.", "The crystal's relaxation began in space group C2 with 18 atoms in the primitive cell, and didn't keep that symmetry.", "Through its 6 O, Co shares edges with 2 Fe, and corners with 6 V. Through its 6 O, Fe shares edges with 2 Co, and corners with 6 V. Through their 4 O, V1 and V4 each share corners with 2 Co, 1 Fe and 2 V (V–O–V 140 to 141°). Through their 4 O, V2 and V3 each share corners with 1 Co, 2 Fe and 2 V (V–O–V 140 to 141°).", "The magnetic order is undecided, since the lowest states are too close to rank with confidence.", "The gap depends on the order: in r²SCAN+U and on the same k-points, another state, with opposed spins and no net moment, has a gap that is 0.05 eV wider.", "Occupations of the d shells' natural orbitals, out of 1 for each spin, with U = 2.3 eV on Co and 2.5 eV on Fe and 1 eV on V: Co, majority 1.00, 0.99 × 2, 0.98 × 2 and minority 0.98 × 2, 0.12, 0.10, 0.04; Fe, majority 1.00, 0.99 × 2, 0.98, 0.97 and minority 0.95, 0.12, 0.09, 0.04, 0.03; V1, majority 0.37, 0.36, 0.33, 0.30, 0.29 and minority 0.36, 0.34, 0.32, 0.28, 0.26; V4, majority 0.37, 0.36, 0.33, 0.30, 0.29 and minority 0.36, 0.35, 0.32, 0.28, 0.26. Other sites are left out.", "The electrons with a U may settle in several states, and this is the lowest that a search found in this cell. The orbitals with a U have less symmetry than the starting structure, and the atoms were free to follow.", "The band gap runs from the top of the valence bands at the zone-boundary point k = (0.5, 0.5, 0.5) in the minority spin to the bottom of the conduction bands at a point near k = (0.3, 0.38, 0.41) in the other. At their nearest, the two edges' k-points lie 0.23 Å⁻¹ apart. The least direct gap within one spin lies at a point near k = (0.34, 0.43, 0.45). Here k is in the reciprocal axes of the conventional cell."]}, "run_times": {"relaxation_and_ground_state": ["The learned potential PET-OMat, first guess at the structure, which DFT may not use (18 atoms): 10 s on 4 vCPUs (AMD EPYC).", "r²SCAN+U single point, 3 runs (18 atoms, 36 k-points): from 19 s (light settings) to 52 s (spin-polarised) on 4 vCPUs (AMD EPYC), summing to 1.7 min.", "r²SCAN+U single point, 26 runs (spin-polarised): from 10 s (18 atoms, 36 k-points, light settings) to 5.0 min (36 atoms, 105 k-points) on 16 vCPUs, summing to 20 min.", "r²SCAN+U search for the lowest filling of the orbitals, 3 runs (18 atoms, 12 k-points, spin-polarised, light settings): 48 s to 11 min each on 4 vCPUs (AMD EPYC), summing to 16 min.", "r²SCAN+U relaxation, 6 runs (18 atoms, spin-polarised): from 24 s (36 k-points, 3 steps) to 4.8 min (210 k-points, 7 steps) on 16 vCPUs (AMD EPYC), summing to 11 min.", "r²SCAN+U single point with band energies, 3 runs (18 atoms, 210 k-points, spin-polarised): from 62 s (bands at 30 k-points) to 94 s (bands at 158 k-points) on 16 vCPUs (AMD EPYC), summing to 3.7 min.", "Together these used 10 vCPU-hours."]}}